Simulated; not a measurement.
{"formula": "Cs2RbTlO3", "space_group": "C2/m", "property": "effective masses", "method": {"name": "r²SCAN+rVV10 without spin–orbit coupling or phonons, as the bare bands' conductivity masses, averaged over each edge's carriers at 300 K", "program": "The DFT code and BoltzTraP2 26.3.1", "known_error": "We have no test on bands as narrow as its holes', whose masses depend strongly on the functional, and whose real carriers often hop as small polarons, while in our tests the electrons' masses of 12 semiconductors were 8% off HSE06's."}, "notes": ["A carrier's mass is the harmonic mean over directions.", "The distance to the next band is the least at one k-point, among the states within 0.1 eV of the edge.", "Coordinates of k are in the reciprocal axes of the conventional cell.", "The remaining notes are on the crystal's structure and ground state.", "The gap in r²SCAN+rVV10 is typically 20 to 30% too narrow, by our tests."], "caution": "Some of these results are doubtful; see the notes after them.", "values": {"electron_mass_mₑ": 0.5, "electron_masses_by_direction_mₑ": {"at 15° from [101]": 0.43, "along b": 0.48, "at 8° from [10−1]": 0.64}, "electron_density_of_states_mass_mₑ": 0.49, "effective_density_of_conduction_states_at_300_K_per_cm3": 8.7e+18, "conduction_bottom_at": "Γ", "distance_to_the_next_conduction_band_eV": 1.4, "hole_mass_mₑ": 4.7, "hole_masses_by_direction_mₑ": {"at 2° from a": 3.0, "at 2° from the normal to the ab plane": 6.5, "along b": 7.0}, "hole_density_of_states_mass_mₑ": 10, "effective_density_of_valence_states_at_300_K_per_cm3": 8.1e+20, "valence_top_at": "zone-boundary point k = (0, 1, 0)", "distance_to_the_next_valence_band_eV": 0.0}, "structure": {"cell": {"a": 8.043, "b": 12.088, "c": 7.105, "beta": 101.2}, "sites": [["Cs", "4g", 0, 0.1898, 0], ["Cs", "4i", 0.3695, 0, 0.167], ["Rb", "4h", 0, 0.2477, 0.5], ["Tl", "4i", 0.1874, 0, 0.6421], ["O", "4i", 0.0827, 0, 0.327], ["O", "8j", 0.1911, 0.3521, 0.2436]], "relaxed_in": "r²SCAN+rVV10", "starting_structure": "a calculated one, made by putting other elements into a structure from the Materials Project or the Crystallography Open Database and relaxing it with the learned potential PET-OMat"}, "ground_state": {"method": "r²SCAN+rVV10", "program": "dft", "energy_above_hull_meV_per_atom": 14, "magnetic_order": "none"}, "notes_on_the_results": {"notes": ["HSE06 puts the valence top near k = (0.6, 0.33, −0.4), so the holes' masses may differ from these."]}, "run_times": {"this_property": ["r²SCAN+rVV10 single point with band energies, 6 runs (14 atoms, 30 k-points): from 6 s (bands at 48 k-points) to 15 s (bands at 320 k-points) on 16 vCPUs, summing to 71 s.", "BoltzTraP2, band interpolation and Boltzmann transport (14 atoms, 9 bands, 601 irreducible k-points): 21 s on 4 vCPUs (Intel Xeon).", "Together these used 20 vCPU-minutes."]}}